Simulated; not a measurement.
{"formula": "InGa7Sb8", "space_group": "F-43m", "property": "Seebeck coefficient against doping and temperature", "of": {"carriers": "electrons"}, "method": {"name": "Boltzmann equation at a constant relaxation time, on r²SCAN's bands with spin–orbit coupling and without rVV10", "program": "The DFT code and BoltzTraP2 26.3.1", "known_error": "In our tests on six undoped semimetals at 300 K, it had the wrong sign in four, and missed the measured coefficients by 9 to 177 μV/K. In later tests with the DFT code on ScAs and WSi₂, whose bands overlap by over 1 eV, it had the right signs, and missed their small coefficients by up to 7 μV/K. In our tests on 18 doped crystals with gaps under 1 eV in r²SCAN, it missed 76 measured coefficients by 24 μV/K in the median, and nine in ten by under 100."}, "notes": ["BoltzTraP2 interpolated the bands from 52 k-points that symmetry leaves distinct, and misses further points near the edges by about 4 meV.", "The undoped values hang on the gap, and the coefficient above all on the assumption that electrons and holes have the same relaxation time.", "Each mass is that of one parabolic band with as many electrons and the same conductivity or Seebeck coefficient. Those are of the electrons alone, and count the undoped crystal's own among them.", "While one sign of carrier conducts, the coefficient depends on how the relaxation time changes with energy, and not on its length. The second set of values has scattering in proportion to the density of states, which in doped crystals missed measurements by more, nearly always falling short, and sometimes had the wrong sign.", "Doping only moves the Fermi level in the static crystal's bands, which is crude at 10²¹ per cm³. Phonon drag and polarons are left out, and whether the crystal can be so doped or so heated isn't calculated.", "The remaining notes are on the crystal's structure and ground state.", "With spin–orbit coupling a gap in r²SCAN+rVV10 is usually too narrow, so it needn't be nearer the real one than the gap without."], "caution": "Some of these results are doubtful; see the notes after them.", "values": {"net_doping_per_cm3": [1e+18, 1e+19, 1e+20, 1e+21], "seebeck_coefficient_microvolt_per_K": {"300 K": [-69, -80, -78, null], "600 K": [-121, -174, -135, null], "900 K": [-130, -219, -177, null]}, "seebeck_coefficient_with_scattering_by_density_of_states_microvolt_per_K": {"300 K": [14, 56, -28, null], "600 K": [-11, 49, 8, null], "900 K": [-21, 16, 39, null]}, "conductivity_over_relaxation_time_1e18_per_ohm_m_s": {"300 K": [0.68, 2.5, 17, null], "600 K": [0.75, 2.3, 16, null], "900 K": [1.6, 2.5, 15, null]}, "undoped_seebeck_coefficient_microvolt_per_K": {"300 K": -94, "600 K": -82, "900 K": -110}, "undoped_seebeck_coefficient_with_scattering_by_density_of_states_microvolt_per_K": {"300 K": -68, "600 K": -30, "900 K": -26}, "undoped_conductivity_over_relaxation_time_1e18_per_ohm_m_s": {"300 K": 0.18, "600 K": 0.62, "900 K": 1.5}, "undoped_carriers_of_each_sign_per_cm3": {"300 K": 1.4e+17, "600 K": 1.1e+18, "900 K": 4.8e+18}, "fermi_level_above_the_conduction_band_bottom_eV": {"300 K": [0.15, 0.32, 0.47, null], "600 K": [0.13, 0.26, 0.45, null], "900 K": [0.13, 0.2, 0.41, null]}, "conductivity_mass_in_electron_masses": {"300 K": [0.042, 0.11, 0.17, null], "600 K": [0.066, 0.12, 0.18, null], "900 K": [0.12, 0.14, 0.19, null]}, "seebeck_mass_in_electron_masses": {"300 K": [0.024, 0.13, 0.58, null], "600 K": [0.052, 0.18, 0.57, null], "900 K": [0.19, 0.28, 0.57, null]}, "highest_power_factor_over_relaxation_time_1e10_W_per_m_K2_s": {"300 K": 10, "600 K": 31, "900 K": 54}, "doping_at_that_power_factor_per_cm3": {"300 K": 1e+20, "600 K": 2e+20, "900 K": 2e+20}, "seebeck_coefficient_at_that_power_factor_microvolt_per_K": {"300 K": -76, "600 K": -113, "900 K": -139}, "with_a_coefficient_of_at_least_100_microvolt_per_K": {"highest_power_factor_over_relaxation_time_1e10_W_per_m_K2_s": {"300 K": 8.7}, "doping_at_that_power_factor_per_cm3": {"300 K": 5e+19}, "seebeck_coefficient_at_that_power_factor_microvolt_per_K": {"300 K": -100}}, "gap_of_these_bands_eV": 0.05}, "structure": {"cell": {"a": 12.317}, "sites": [["In", "4a", 0, 0, 0], ["Ga", "4b", 0.5, 0.5, 0.5], ["Ga", "24g", 0.0002, 0.25, 0.25], ["Sb", "16e", 0.375, 0.375, 0.375], ["Sb", "16e", 0.8707, 0.8707, 0.8707]], "relaxed_in": "r²SCAN+rVV10", "starting_structure": "an ordered model of a disordered alloy, made by putting other elements into a structure from the Materials Project or the Crystallography Open Database and relaxing it with the learned potential PET-OMat"}, "ground_state": {"method": "r²SCAN+rVV10", "program": "dft", "energy_above_hull_meV_per_atom": 10, "magnetic_order": "none"}, "notes_on_the_results": {"notes": ["The undoped crystal's own electrons and holes change the coefficient by 10 μV/K or more up to 10¹⁸ per cm³ at 600 K and up to 10¹⁹ at 900 K, and the second set's often at heavier doping and lower temperature too. Those values hang on the gap, and on giving electrons and holes the same relaxation time. r²SCAN usually makes a gap too narrow. HSE06 gives these bands a gap of 0.42 eV.", "The bands have a gap of 0.05 eV, against a gap of 0.27 eV without spin–orbit coupling. A narrow gap or an overlap can change much with the method, and these results with it.", "Within 0.3 eV of their bottom, the conduction bands have minima at Γ (one valley).", "A null Seebeck coefficient at one doping is where the Fermi level would lie over 0.5 eV beyond the gap, which wasn't calculated.", "The highest power factor is sought among the dopings of 10¹⁷ to 10²¹ per cm³ that give the coefficient the carriers' own sign, and leave the Fermi level within 0.5 eV of the gap. At 600 and 900 K it is still rising at one of those limits. At 300 K its coefficient is under 100 μV/K in size, so the carriers' own conduction of heat would leave a poor thermoelectric.", "The remaining notes are on the crystal's structure and ground state.", "In r²SCAN+rVV10, a gap as narrow as this crystal's is often half the real one, or less."]}, "run_times": {"this_property": ["r²SCAN single point, 2 runs (16 atoms): 11 s (3×3×3 k-mesh) and 11 s (5×5×5 k-mesh) on 4 vCPUs (AMD EPYC).", "r²SCAN single point with band energies, 3 runs (16 atoms, 4×4×4 k-mesh): from 8 s (bands at 2 k-points) to 17 s (bands at 20 k-points) on 4 vCPUs (AMD EPYC), summing to 35 s.", "r²SCAN+SOC single point with band energies, 4 runs (16 atoms, 4×4×4 k-mesh): from 15 s (bands at 2 k-points) to 58 s (bands at 40 k-points) on 16 vCPUs (AMD EPYC), summing to 2.3 min.", "BoltzTraP2, band interpolation and Boltzmann transport (16 atoms, 26 bands, 52 irreducible k-points): 6 s on 4 vCPUs (AMD EPYC).", "BoltzTraP2, band interpolation and search for valleys (16 atoms, 26 bands, 52 irreducible k-points): 5 s on 4 vCPUs (AMD EPYC).", "Together these used 42 vCPU-minutes."]}}